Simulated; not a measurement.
{"subject": "Diffusion of one Ga adatom on monolayer WS₂", "series": ["Adatoms on monolayer WS₂, in which the adatom changes", "Ga adatoms on free-standing monolayers, in which the monolayer changes"], "substrate": "The cell has W₁₆S₃₂ and one adatom, in 12.68 × 12.68 Å at 60°, and is 18.6 Å high. The sheet is free-standing, with no atom held, and its unstrained r²SCAN+rVV10 lattice constant is 3.170 Å. The clean slab was relaxed in each semilocal method, also from one random shake, which found nothing lower by over 0.02 eV.", "method": {"r²SCAN+rVV10": "Plane-wave PAW in the DFT code, with a cutoff of 450 eV (the middle of a smooth one), 2 × 2 k-points centred on Γ, Gaussian smearing of 0.01 eV extrapolated to zero, and a dipole correction. Spin is collinear, with a free moment. Each site and saddle is converged to 0.03 eV/Å on DFT's own forces, and each saddle's DFT curvature along its path is negative or nearly zero, unless a doubt says otherwise. Forces had an SCF tolerance of 1e-6 eV an atom, which is looser than the default. Each energy had the default, and the program's search for lower electronic states.", "rev-vdW-DF2": "Converged in the same way at its own lattice constant (+0.1%), with a cutoff of 420 eV. Its points began at r²SCAN+rVV10's, and it had no search of its own for other sites or paths.", "PBEsol": "Converged in the same way at its own lattice constant (-0.8%), with a cutoff of 420 eV. Its points began at r²SCAN+rVV10's, and it had no search of its own for other sites or paths.", "HSE06+D3(BJ)": "Single points on r²SCAN+rVV10's structures, at 420 eV, with the search for lower electronic states. D3 has its published weights, under which its coefficients can jump along a path, so the barriers are HSE06's without it. Only each route's highest saddle was repeated.", "search": "The learned potential PET-MAD-S v1.6.0, corrected to this case's 25 r²SCAN+rVV10 points, proposed the structures. From 6 unlike places it found 1 site and traced 2 paths between sites. Exchange with the surface's atoms isn't covered. Every energy here is DFT's, but which sites a saddle joins, and the stability of each point in other directions, rest on that corrected potential.", "left_out": "The energies have no zero-point or thermal part, and no spin–orbit coupling. The cell is neutral, and the surface has no defects but those named."}, "known_errors": ["Against 87 measured barriers on flat faces, mostly of metals, r²SCAN+rVV10's median error is 26% (0.08 eV), more often too high than too low, which misses our mark of 20%. Between cases that share an adatom or a substrate and differ by over 0.1 eV, it has the right order in 169 of 186 pairs, with a mean error of 47% of the mean difference. The measurements have errors too, and those of different laboratories sometimes differ severalfold. Only 9 of them aren't on metals (Ge(001), Si(001), TiO2(110), graphene), and there the median error is 31% (0.09 eV), or 26% in PBEsol.", "Against 26 measured adsorption energies of metal atoms, nearly all on metals, r²SCAN+rVV10's median error is 26% (0.53 eV; always guessing the measured median gives 15%), and it binds too strongly in 21. That misses our mark of 10%.", "A harder search from other starts, begun on another potential, was made for 10 random cases of this sort. It changed 1 of 8 barriers by over 0.03 eV (+0.03 eV), and 1 more had a value in only one of the searches. Rearranged structures are only met by chance, and it met one over 0.1 eV below the usual search's lowest in none of those cases. In one its lowest site was 0.4 eV (15%) higher.", "In 5 random cases on sheets, a wider cell changed barriers by a mean of 0.01 eV (2% of their mean size) and at most 0.02 eV, and adsorption energies by a mean of 0.03 eV (1% of their mean size) and at most 0.08 eV. In 1 case the larger cell gave no barrier."], "meanings": "An adsorption energy is from the clean slab and the free atom, and is negative where the atom binds. A barrier for hopping is the highest saddle on the lowest route that was found from the adatom's lowest site to a copy of it, less that site's energy. A structure counts as rearranged, and not as a site, if an atom of the slab has left its place, or if the adatom lies over 2 Å below where it would touch the slab from above (by covalent radii).", "doubts": ["Some of these results are doubtful; see the notes after them."], "energies_eV": {"barrier for hopping, in the easiest direction": {"r²SCAN+rVV10": 0.117, "rev-vdW-DF2": 0.108, "PBEsol": 0.145, "HSE06": 0.074}, "adsorption energy": {"r²SCAN+rVV10": -0.987, "rev-vdW-DF2": -1.052, "PBEsol": -1.148, "HSE06+D3(BJ)": -1.105}}, "agreement_between_methods": ["The barrier for hopping spans 0.071 eV among these 4 methods, or 64% of their mean size.", "The adsorption energy spans 0.161 eV among these 4 methods, or 15% of their mean size.", "They agree on the sign of each energy that more than one of them gives."], "rates_per_second": {"about": "At 25, 100, 250 and 400 °C, for crossing one copy of that saddle from the site that its barrier counts from, by transition-state theory with no tunnelling or recrossing. Every method takes r²SCAN+rVV10's prefactors, which treat the adatom alone, on a held slab, as a quantum harmonic oscillator. The prefactors haven't been checked against measurements, and an error of 0.1 eV in a barrier changes a rate 49-fold at 25 °C and 5.6-fold at 400 °C.", "hopping, in the easiest direction": {"prefactor": "1.6e12, 1.6e12, 1.6e12, 1.6e12 (from vibrations of 1.0, 1.6 and 3.2 THz at the site, and 1.0 and 3.0 THz across the saddle)", "note": "The barrier is under 3 kT from 25 °C in HSE06, and from 250 °C in r²SCAN+rVV10 and rev-vdW-DF2, and from 400 °C in PBEsol. The motion is then no longer by separate hops, and the rate is only a scale.", "r²SCAN+rVV10": "1.7e10, 4.3e10, 1.2e11, 2.2e11", "rev-vdW-DF2": "2.5e10, 5.7e10, 1.5e11, 2.5e11", "PBEsol": "5.8e9, 1.8e10, 6.6e10, 1.3e11", "HSE06": "9.2e10, 1.6e11, 3.2e11, 4.6e11", "fastest_over_slowest": "16, 9.1, 4.8, 3.4"}}, "routes_in_r²SCAN+rVV10": {"barrier for hopping, in the easiest direction": "Routes of this height span the whole plane. On the corrected potential one of them has 2 moves, of 1.0 and 2.2 Å, and advances by (1.6, 2.8) Å."}, "sites_and_saddles_in_r²SCAN+rVV10": {"lowest site": {"place": "0.6 Å from the site above W", "nearest_neighbours_A": "2 S at 2.64, 1 S at 3.21, 1 S at 3.69, 1 W at 3.70", "height_over_the_clean_slab's_outermost_atom_A": 2.09, "most_displaced_atom_of_the_slab": "W, by 0.03 Å", "adatom's_Bader_charge_e": 0.5, "adatom's_Hirshfeld_moment_muB": 0.27, "cell's_moment_muB": 1.0, "highest_filled_and_lowest_empty_level_at_the_sampled_k_points_from_the_vacuum_eV": {"r²SCAN+rVV10": [-3.71, -3.46], "HSE06+D3(BJ)": [-3.64, -3.18]}, "atoms_around_the_adatom_A": "Ga 0.00 0.00 0.00; S -1.07 1.22 -2.08; S 0.52 -1.54 -2.08; S 2.12 1.22 -2.08; S -2.64 -1.53 -2.07; W 0.54 0.31 -3.65"}, "saddle of the hop": {"energy_over_the_lowest_site_eV": 0.117, "place": "0.2 Å from a hexagon's centre", "nearest_neighbours_A": "1 S at 2.69, 1 S at 2.88, 1 S at 2.89", "height_over_the_clean_slab's_outermost_atom_A": 2.18, "most_displaced_atom_of_the_slab": "S, by 0.04 Å", "adatom's_Bader_charge_e": 0.53, "adatom's_Hirshfeld_moment_muB": 0.27, "cell's_moment_muB": 1.0, "highest_filled_and_lowest_empty_level_at_the_sampled_k_points_from_the_vacuum_eV": {"r²SCAN+rVV10": [-3.64, -3.45], "HSE06+D3(BJ)": [-3.61, -3.18]}, "adatom's_rough_share_of_the_motion_along_the_path": 0.97, "atoms_around_the_adatom_A": "Ga 0.00 0.00 0.00; S 0.00 1.58 -2.17; S 1.56 -1.13 -2.15; S -1.56 -1.13 -2.15; W 1.59 0.68 -3.74; W -1.60 0.68 -3.74; S 3.17 1.61 -2.18; S -3.18 1.61 -2.18"}}, "clean_surface": {"band_edges_on_a_Γ_centred_3x3_mesh_from_the_vacuum_eV": {"r²SCAN+rVV10": [-5.95, -3.98], "HSE06+D3(BJ)": [-6.12, -3.79]}, "the_same_at_the_k_points_of_the_adatom's_runs,_which_can_miss_the_edges": {"r²SCAN+rVV10": [-5.98, -3.7], "HSE06+D3(BJ)": [-6.19, -3.47]}}, "free_atom": {"moment_muB": {"r²SCAN+rVV10": 1.0, "rev-vdW-DF2": 1.0, "PBEsol": 1.0, "HSE06+D3(BJ)": 1.0}}, "notes_on_the_results": {"doubts": ["For the saddle of the hop, the program warned in HSE06+D3(BJ) that D3's coefficients switch near this geometry, which affects the adsorption energy."]}, "run_times": ["r²SCAN+rVV10 scan of a sheet's lattice constant in the DFT code (3 atoms): 13 s on 8 vCPUs (AMD EPYC).", "r²SCAN+rVV10 relaxation of a clean slab (48 atoms): 66 s on 16 vCPUs (AMD EPYC).", "search for sites and paths on the learned potential PET-MAD-S v1.6.0 (49 atoms): 66 s on 8 vCPUs (Intel Xeon).", "r²SCAN+rVV10 single points that steer the search in the DFT code, 4 runs (49 atoms): 11 to 20 s each on one H100.", "search for sites and paths on the learned potential PET-MAD-S v1.6.0, corrected to the DFT points so far, 3 runs (49 atoms): 65 to 113 s each on 8 vCPUs (AMD EPYC, Intel Xeon).", "r²SCAN+rVV10 points that settle a minimum, and its search for lower states, in the DFT code (49 atoms): 41 s on one H100.", "r²SCAN+rVV10 points that settle a saddle, and its search for lower states, in the DFT code, 2 runs (49 atoms): 41 to 60 s each on one H100.", "r²SCAN+rVV10 single point of a clean slab, with the search for lower states, in the DFT code (48 atoms): 67 s on 16 vCPUs (AMD EPYC).", "r²SCAN+rVV10 states of a free atom in the DFT code (1 atoms): 423 s on 8 vCPUs (Intel Xeon).", "r²SCAN+rVV10 single point of a clean slab, for its band edges, in the DFT code (48 atoms): 16 s on 32 vCPUs (Intel Xeon).", "r²SCAN+rVV10 single points for the adatom's vibrations in the DFT code, 2 runs (49 atoms): 20 to 37 s each on one H100.", "rev-vdW-DF2 scan of a sheet's lattice constant in the DFT code (3 atoms): 23 s on 8 vCPUs (AMD EPYC).", "rev-vdW-DF2 relaxation of a clean slab, 2 runs (48 atoms): 11 to 73 s each on 16 vCPUs (AMD EPYC, Intel Xeon 6975P-C).", "rev-vdW-DF2 single point of a clean slab, with the search for lower states, in the DFT code (48 atoms): 62 s on 16 vCPUs (Intel Xeon).", "rev-vdW-DF2 states of a free atom in the DFT code (1 atoms): 117 s on 8 vCPUs (AMD EPYC).", "rev-vdW-DF2 points that settle a minimum, and its search for lower states, in the DFT code (49 atoms): 73 s on one H100.", "rev-vdW-DF2 points that settle a saddle, and its search for lower states, in the DFT code, 2 runs (49 atoms): 32 to 47 s each on one H100.", "PBEsol scan of a sheet's lattice constant in the DFT code (3 atoms): 12 s on 8 vCPUs (AMD EPYC).", "PBEsol relaxation of a clean slab, 2 runs (48 atoms): 9 to 92 s each on 16 vCPUs (AMD EPYC, Intel Xeon).", "PBEsol single point of a clean slab, with the search for lower states, in the DFT code (48 atoms): 34 s on 16 vCPUs (AMD EPYC).", "PBEsol states of a free atom in the DFT code (1 atoms): 41 s on 8 vCPUs (AMD EPYC).", "PBEsol points that settle a minimum, and its search for lower states, in the DFT code (49 atoms): 38 s on one H100.", "PBEsol points that settle a saddle, and its search for lower states, in the DFT code, 2 runs (49 atoms): 39 to 98 s each on one H100.", "HSE06+D3(BJ) single point of a clean slab, with the search for lower states, in the DFT code (48 atoms): 701 s on 32 vCPUs (AMD EPYC 9755).", "HSE06+D3(BJ) states of a free atom in the DFT code (1 atoms): 130 s on 8 vCPUs (Intel Xeon).", "HSE06+D3(BJ) single point of a clean slab, for its band edges, in the DFT code (48 atoms): 32 s on 32 vCPUs (Intel Xeon).", "HSE06+D3(BJ) single points, with the search for lower states, in the DFT code (49 atoms): 60 s on one H100."]}